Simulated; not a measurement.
{"formula": "C16H19I3N2", "space_group": "C2/m", "property": "orbital make-up of the electronic states", "method": {"name": "r²SCAN+rVV10, with Löwdin's projections of the states", "program": "our DFT code", "known_error": "In our tests on 61 crystals, our DFT code and VASP agreed within 0.05 eV on a centre and 1 point on a share nine times in ten, but another choice of orbitals often changes a share by 10 to 60% of itself, and typically moves a centre by 0.1 eV, or by 0.3 for an early metal's d and 0.7 for a metal's p."}, "notes": ["Our DFT code projects the states on free atoms' orbitals, made orthogonal by Löwdin's method, and our own script averages over energy, so counts and shares are approximate.", "A shell's centre is the mean energy of the middle 80% of its filled states, over all its element's atoms, and its marks are the means around their 10% and 90% points. Its count includes its share of the bonds, so a formally empty shell has one too.", "What a shell has below the lowest energy that is counted, as in the 2s bands of N, O and F, is left out, so its count can be short.", "Energies are from the valence-band top, and states are counted down to −12 eV. A shell may have gaps between its marks, so its centre is a mean and needn't be a level. Weight in a distant band can pull a mark far out, and the centre too.", "The shares of the highest filled and the lowest empty state are means over any states that are degenerate with them. Those within 0.3 eV can differ, since a flatter band nearby can outweigh that state.", "The rest of the states lies in shells that aren't named, such as most elements' outer s, or in no orbital, as between the atoms.", "These states are calculated without spin–orbit coupling, which would split I 5p."], "caution": "The crystal's structure or ground state is in some doubt; see the notes after the results.", "values": {"filled_shells": {"C 2p": {"electrons_per_atom": 2.8, "centre_eV": -5.75, "lower_mark_eV": -9.6, "upper_mark_eV": -2.2}, "H 1s": {"electrons_per_atom": 0.7, "centre_eV": -6.37, "lower_mark_eV": -9.9, "upper_mark_eV": -4.0}, "N 2p": {"electrons_per_atom": 2.8, "centre_eV": -5.95, "lower_mark_eV": -8.8, "upper_mark_eV": -0.9}, "I 5p": {"electrons_per_atom": 5.2, "centre_eV": -1.96, "lower_mark_eV": -4.0, "upper_mark_eV": -0.9}}, "shares_within_0.3_eV_of_the_valence_band_top_percent": {"C 2p": 61, "N 2p": 28, "H 1s": 6, "I 5p": 4, "the rest": 1}, "shares_within_0.3_eV_of_the_conduction_band_bottom_percent": {"I 5p": 91, "C 2p": 2, "H 1s": 1, "the rest": 6}, "shares_of_the_highest_filled_state_percent": {"C 2p": 56, "N 2p": 29, "I 5p": 8, "H 1s": 7, "the rest": 1}, "shares_of_the_lowest_empty_state_percent": {"I 5p": 91, "H 1s": 2, "C 2p": 1, "the rest": 6}}, "structure": {"cell": {"a": 19.855, "b": 6.525, "c": 14.29, "beta": 95.52}, "sites": [["C", "4i", 0.1334, 0, 0.2135], ["C", "4i", 0.1614, 0, 0.3072], ["C", "4i", 0.1752, 0, 0.1426], ["C", "4i", 0.2302, 0, 0.3249], ["C", "4i", 0.2461, 0, 0.1613], ["C", "4i", 0.2708, 0, 0.9963], ["C", "4i", 0.2774, 0, 0.8273], ["C", "4i", 0.2919, 0, 0.0901], ["C", "4i", 0.3115, 0, 0.7483], ["C", "4i", 0.3112, 0, 0.9189], ["C", "4i", 0.3445, 0, 0.2795], ["C", "4i", 0.3796, 0, 0.5852], ["C", "4i", 0.3831, 0, 0.7559], ["C", "4i", 0.3826, 0, 0.9261], ["C", "4i", 0.4177, 0, 0.8476], ["C", "4i", 0.4902, 0, 0.6856], ["H", "4i", 0.079, 0, 0.1968], ["H", "4i", 0.1303, 0, 0.3654], ["H", "4i", 0.1533, 0, 0.0704], ["H", "4i", 0.2168, 0, 0.9749], ["H", "4i", 0.2225, 0, 0.8195], ["H", "4i", 0.2556, 0, 0.3954], ["H", "4i", 0.283, 0, 0.6799], ["H", "4i", 0.3456, 0, 0.1119], ["H", "4i", 0.3539, 0, 0.3555], ["H", "4i", 0.4112, 0, 0.9947], ["H", "4i", 0.4156, 0, 0.5325], ["H", "4i", 0.4724, 0, 0.8566], ["H", "4i", 0.4931, 0, 0.3847], ["H", "8j", 0.0106, 0.3633, 0.7227], ["H", "8j", 0.1333, 0.3629, 0.7486], ["H", "8j", 0.1523, 0.3637, 0.4257], ["N", "4i", 0.2714, 0, 0.2545], ["N", "4i", 0.4168, 0, 0.6777], ["I", "2a", 0, 0, 0], ["I", "2c", 0, 0, 0.5], ["I", "4i", 0.0757, 0, 0.8348], ["I", "4i", 0.1431, 0, 0.5789]], "relaxed_in": "r²SCAN+rVV10", "starting_structure": "a measured one from the Crystallography Open Database"}, "ground_state": {"method": "r²SCAN+rVV10", "program": "our DFT code", "energy_above_hull_meV_per_atom": 175, "magnetic_order": "none"}, "notes_on_the_results": {"notes": ["The remaining notes are on the crystal's structure and ground state.", "In our tests on crystals of molecules, so narrow a gap in r²SCAN+rVV10 was typically 25 to 40% narrower than HSE06's, which may itself be too narrow."]}, "run_times": {"this_property": ["Our DFT code, r²SCAN+rVV10 single point with density of states (80 atoms, 48 k-points, 324-point k-mesh for the density of states): 11 min on 16 vCPUs (Intel Xeon)."]}}